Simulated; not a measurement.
{"material": "amorphous Ti₀.₉Si₀.₁O₂ on GaN", "family": "amorphous insulators on GaN and silicon carbide", "design": {"channel": "GaN", "host": "Ti", "guest": "Si", "share": 0.1, "nitrogen": 0}, "what": "one periodic stack of amorphous Ti₀.₉Si₀.₁O₂ and GaN(0001), with two interfaces", "formula": "Ga120Ti33H18N120O83Si4", "method": "Quenched from the melt with the learned potential PET-MAD, and partly relaxed in r²SCAN with the channel's inner planes held. The barriers use this stack's line-up, HSE06 edges for the channel, and dielectric-dependent PBE0 edges for the vibrating glass. The channel is two mirrored halves, whose backs are capped with hydrogen and face each other across a gap.", "check_against_measurements": {"summary": "Barriers for holes were compared with 18 photoemission values from three groups, mostly of simple oxides on GaN. A change of insulator within one group's values was 0.63 eV off, against 1.03 eV for predicting no change, but among the metal oxides alone it was hardly better than predicting no change. Barriers for electrons failed the same check (1.6 eV off, no better than no change), and oxynitrides, the interface's own dipole and the other properties are unchecked.", "properties": {"barrier for holes": {"bar": "missed, with an error in a change of 0.63 eV, where 0.5 was allowed and predicting no change gives 1.03", "least_change_taken_as_resolved": "0.65 eV"}}, "failed": {"barrier for electrons": "an error in a change of 1.63 eV, against a bar of 0.50 and 1.60 for predicting no change"}}, "known_limit": "Against 12 measured cases on GaN and SiC, ten of this method's conduction edges were within about 0.8 eV, as often high as low. MgO's was about 3 eV too low, and that of an oxide of Al and Ti 1.5 eV too high. So a change in the barrier for electrons between insulators was no better than predicting none.", "caveats": ["By our own rule, a cell is partly crystallised if its cations' strongest Bragg peak is over half a perfect crystal's. Glassy ones have 0.15 to 0.4 of it, and some lie between.", "The hybrid's gaps of these glasses can miss those of real films by about 2 eV either way. Silica's is 9.9 eV against a measured 8.9 (Afanas'ev and Stesmans, 2000), and MgO's barriers on GaN are 2.3 eV for holes and 0.1 for electrons, against a measured 1.2 and 2.8 (Supardan and colleagues, 2019)."], "against_photoemission": "This very pair wasn't compared. In the check's TiO₂ on GaN, the insulator's conduction edge over the channel's valence edge is 0.53 eV above one group's measured value, and the barrier for holes is 0.34 eV above one group's measured value. This design may miss by another amount.", "quench_ps": 13.8, "partly_crystallised": false, "strongest_bragg_peak_of_the_cations": 0.277, "barriers_ev": {"electrons": 0.445, "holes": 1.402}, "r2scan_gap_at_one_k_point_ev": 2.044, "largest_force_left_ev_angstrom": 0.127, "structure_from_learned_potential": {"lattice_angstrom": [[9.567, 5.524, 0.0], [-9.567, 5.524, 0.0], [0.0, 0.0, 46.058]], "sites_fractional": [["Ga", 0.992, 0.4942, 0.6093], ["Ga", 0.1607, 0.8347, 0.6107], ["Ga", 0.9926, 0.9932, 0.6098], ["Ga", 0.1589, 0.3257, 0.6102], ["Ga", 0.3289, 0.6678, 0.6089], ["Ga", 0.3329, 0.1666, 0.6082], ["Ga", 0.4949, 0.4963, 0.6066], ["Ga", 0.6622, 0.8304, 0.607], ["Ga", 0.4936, 0.9974, 0.6093], ["Ga", 0.6595, 0.332, 0.6097], ["Ga", 0.8252, 0.6631, 0.6084], ["Ga", 0.8269, 0.1614, 0.6086], ["N", 0.1579, 0.6652, 0.5966], ["N", 0.327, 0.9963, 0.595], ["N", 0.162, 0.1604, 0.5959], ["N", 0.3248, 0.4965, 0.5963], ["N", 0.4962, 0.8336, 0.5946], ["N", 0.4969, 0.3311, 0.5937], ["N", 0.6601, 0.6639, 0.5935], ["N", 0.831, 0.9986, 0.5948], ["N", 0.6606, 0.1645, 0.5955], ["N", 0.8272, 0.497, 0.5952], ["N", 0.9943, 0.8287, 0.5953], ["N", 0.9955, 0.3286, 0.5953], ["Ga", 0.1649, 0.6669, 0.5535], ["Ga", 0.3323, 0.9991, 0.5529], ["Ga", 0.166, 0.1657, 0.5533], ["Ga", 0.3317, 0.4995, 0.5532], ["Ga", 0.4996, 0.8338, 0.5526], ["Ga", 0.5002, 0.3328, 0.5521], ["Ga", 0.6663, 0.6665, 0.552], ["Ga", 0.8336, 0.0002, 0.5526], ["Ga", 0.6657, 0.1665, 0.5531], ["Ga", 0.8324, 0.4995, 0.553], ["Ga", 0.9997, 0.8329, 0.5531], ["Ga", 0.9997, 0.3327, 0.553], ["N", 0.0, 0.5, 0.5389], ["N", 0.1667, 0.8333, 0.5389], ["N", 0.0, 0.0, 0.5389], ["N", 0.1667, 0.3333, 0.5389], ["N", 0.3333, 0.6667, 0.5389], ["N", 0.3333, 0.1667, 0.5389], ["N", 0.5, 0.5, 0.5389], ["N", 0.6667, 0.8333, 0.5389], ["N", 0.5, 0.0, 0.5389], ["N", 0.6667, 0.3333, 0.5389], ["N", 0.8333, 0.6667, 0.5389], ["N", 0.8333, 0.1667, 0.5389], ["Ga", 0.0, 0.5, 0.4964], ["Ga", 0.1667, 0.8333, 0.4964], ["Ga", 0.0, 0.0, 0.4964], ["Ga", 0.1667, 0.3333, 0.4964], ["Ga", 0.3333, 0.6667, 0.4964], ["Ga", 0.3333, 0.1667, 0.4964], ["Ga", 0.5, 0.5, 0.4964], ["Ga", 0.6667, 0.8333, 0.4964], ["Ga", 0.5, 0.0, 0.4964], ["Ga", 0.6667, 0.3333, 0.4964], ["Ga", 0.8333, 0.6667, 0.4964], ["Ga", 0.8333, 0.1667, 0.4964], ["N", 0.1667, 0.6667, 0.4825], ["N", 0.3333, 1.0, 0.4825], ["N", 0.1667, 0.1667, 0.4825], ["N", 0.3333, 0.5, 0.4825], ["N", 0.5, 0.8333, 0.4825], ["N", 0.5, 0.3333, 0.4825], ["N", 0.6667, 0.6667, 0.4825], ["N", 0.8333, 1.0, 0.4825], ["N", 0.6667, 0.1667, 0.4825], ["N", 0.8333, 0.5, 0.4825], ["N", 0.0, 0.8333, 0.4825], ["N", 1.0, 0.3333, 0.4825], ["Ga", 0.1667, 0.6667, 0.44], ["Ga", 0.3333, 1.0, 0.44], ["Ga", 0.1667, 0.1667, 0.44], ["Ga", 0.3333, 0.5, 0.44], ["Ga", 0.5, 0.8333, 0.44], ["Ga", 0.5, 0.3333, 0.44], ["Ga", 0.6667, 0.6667, 0.44], ["Ga", 0.8333, 1.0, 0.44], ["Ga", 0.6667, 0.1667, 0.44], ["Ga", 0.8333, 0.5, 0.44], ["Ga", 0.0, 0.8333, 0.44], ["Ga", 1.0, 0.3333, 0.44], ["N", 0.0, 0.5, 0.4261], ["N", 0.1667, 0.8333, 0.4261], ["N", 0.0, 0.0, 0.4261], ["N", 0.1667, 0.3333, 0.4261], ["N", 0.3333, 0.6667, 0.4261], ["N", 0.3333, 0.1667, 0.4261], ["N", 0.5, 0.5, 0.4261], ["N", 0.6667, 0.8333, 0.4261], ["N", 0.5, 0.0, 0.4261], ["N", 0.6667, 0.3333, 0.4261], ["N", 0.8333, 0.6667, 0.4261], ["N", 0.8333, 0.1667, 0.4261], ["Ga", 0.0, 0.5, 0.3836], ["Ga", 0.1667, 0.8333, 0.3836], ["Ga", 0.0, 0.0, 0.3836], ["Ga", 0.1667, 0.3333, 0.3836], ["Ga", 0.3333, 0.6667, 0.3836], ["Ga", 0.3333, 0.1667, 0.3836], ["Ga", 0.5, 0.5, 0.3836], ["Ga", 0.6667, 0.8333, 0.3836], ["Ga", 0.5, 0.0, 0.3836], ["Ga", 0.6667, 0.3333, 0.3836], ["Ga", 0.8333, 0.6667, 0.3836], ["Ga", 0.8333, 0.1667, 0.3836], ["N", 0.1667, 0.6667, 0.3697], ["N", 0.3333, 1.0, 0.3697], ["N", 0.1667, 0.1667, 0.3697], ["N", 0.3333, 0.5, 0.3697], ["N", 0.5, 0.8333, 0.3697], ["N", 0.5, 0.3333, 0.3697], ["N", 0.6667, 0.6667, 0.3697], ["N", 0.8333, 1.0, 0.3697], ["N", 0.6667, 0.1667, 0.3697], ["N", 0.8333, 0.5, 0.3697], ["N", 0.0, 0.8333, 0.3697], ["N", 1.0, 0.3333, 0.3697], ["H", 0.3333, 1.0, 0.3476], ["H", 0.1667, 0.1667, 0.3476], ["H", 0.3333, 0.5, 0.3476], ["H", 0.5, 0.8333, 0.3476], ["H", 0.6667, 0.6667, 0.3476], ["H", 0.6667, 0.1667, 0.3476], ["H", 0.8333, 0.5, 0.3476], ["H", 0.0, 0.8333, 0.3476], ["H", 1.0, 0.3333, 0.3476], ["Ga", 0.9995, 0.5009, 0.9993], ["Ga", 0.1644, 0.8314, 0.9989], ["Ga", 0.9997, 0.0013, 0.0014], ["Ga", 0.1667, 0.3344, 0.9998], ["Ga", 0.3326, 0.6656, 0.9999], ["Ga", 0.3296, 0.164, 0.0004], ["Ga", 0.5003, 0.5038, 0.0002], ["Ga", 0.6663, 0.835, 0.0001], ["Ga", 0.4991, 0.9995, 0.0014], ["Ga", 0.6681, 0.3333, 0.9993], ["Ga", 0.8317, 0.6663, 0.9997], ["Ga", 0.832, 0.167, 0.0011], ["N", 0.1661, 0.667, 0.0134], ["N", 0.3304, 0.9974, 0.0143], ["N", 0.1654, 0.168, 0.0144], ["N", 0.3334, 0.4997, 0.0147], ["N", 0.4992, 0.8314, 0.014], ["N", 0.4995, 0.3338, 0.0121], ["N", 0.6668, 0.6682, 0.0142], ["N", 0.832, 0.0006, 0.0146], ["N", 0.6659, 0.1672, 0.0146], ["N", 0.8327, 0.5013, 0.0138], ["N", 0.9983, 0.8327, 0.0135], ["N", 0.9999, 0.3346, 0.0136], ["Ga", 0.1667, 0.6668, 0.0559], ["Ga", 0.3326, 0.9992, 0.0563], ["Ga", 0.1667, 0.1673, 0.0565], ["Ga", 0.3334, 0.5, 0.0564], ["Ga", 0.4999, 0.8326, 0.0563], ["Ga", 0.5002, 0.3336, 0.0556], ["Ga", 0.6669, 0.667, 0.0563], ["Ga", 0.833, 1.0, 0.0566], ["Ga", 0.6667, 0.167, 0.0566], ["Ga", 0.8334, 0.5002, 0.056], ["Ga", 0.9999, 0.8329, 0.0561], ["Ga", 0.0005, 0.3339, 0.0561], ["N", 0.0, 0.5, 0.0703], ["N", 0.1667, 0.8333, 0.0703], ["N", 0.0, 0.0, 0.0703], ["N", 0.1667, 0.3333, 0.0703], ["N", 0.3333, 0.6667, 0.0703], ["N", 0.3333, 0.1667, 0.0703], ["N", 0.5, 0.5, 0.0703], ["N", 0.6667, 0.8333, 0.0703], ["N", 0.5, 0.0, 0.0703], ["N", 0.6667, 0.3333, 0.0703], ["N", 0.8333, 0.6667, 0.0703], ["N", 0.8333, 0.1667, 0.0703], ["Ga", 0.0, 0.5, 0.1128], ["Ga", 0.1667, 0.8333, 0.1128], ["Ga", 0.0, 0.0, 0.1128], ["Ga", 0.1667, 0.3333, 0.1128], ["Ga", 0.3333, 0.6667, 0.1128], ["Ga", 0.3333, 0.1667, 0.1128], ["Ga", 0.5, 0.5, 0.1128], ["Ga", 0.6667, 0.8333, 0.1128], ["Ga", 0.5, 0.0, 0.1128], ["Ga", 0.6667, 0.3333, 0.1128], ["Ga", 0.8333, 0.6667, 0.1128], ["Ga", 0.8333, 0.1667, 0.1128], ["N", 0.1667, 0.6667, 0.1267], ["N", 0.3333, 1.0, 0.1267], ["N", 0.1667, 0.1667, 0.1267], ["N", 0.3333, 0.5, 0.1267], ["N", 0.5, 0.8333, 0.1267], ["N", 0.5, 0.3333, 0.1267], ["N", 0.6667, 0.6667, 0.1267], ["N", 0.8333, 1.0, 0.1267], ["N", 0.6667, 0.1667, 0.1267], ["N", 0.8333, 0.5, 0.1267], ["N", 0.0, 0.8333, 0.1267], ["N", 1.0, 0.3333, 0.1267], ["Ga", 0.1667, 0.6667, 0.1692], ["Ga", 0.3333, 1.0, 0.1692], ["Ga", 0.1667, 0.1667, 0.1692], ["Ga", 0.3333, 0.5, 0.1692], ["Ga", 0.5, 0.8333, 0.1692], ["Ga", 0.5, 0.3333, 0.1692], ["Ga", 0.6667, 0.6667, 0.1692], ["Ga", 0.8333, 1.0, 0.1692], ["Ga", 0.6667, 0.1667, 0.1692], ["Ga", 0.8333, 0.5, 0.1692], ["Ga", 0.0, 0.8333, 0.1692], ["Ga", 1.0, 0.3333, 0.1692], ["N", 0.0, 0.5, 0.1831], ["N", 0.1667, 0.8333, 0.1831], ["N", 0.0, 0.0, 0.1831], ["N", 0.1667, 0.3333, 0.1831], ["N", 0.3333, 0.6667, 0.1831], ["N", 0.3333, 0.1667, 0.1831], ["N", 0.5, 0.5, 0.1831], ["N", 0.6667, 0.8333, 0.1831], ["N", 0.5, 0.0, 0.1831], ["N", 0.6667, 0.3333, 0.1831], ["N", 0.8333, 0.6667, 0.1831], ["N", 0.8333, 0.1667, 0.1831], ["Ga", 0.0, 0.5, 0.2256], ["Ga", 0.1667, 0.8333, 0.2256], ["Ga", 0.0, 0.0, 0.2256], ["Ga", 0.1667, 0.3333, 0.2256], ["Ga", 0.3333, 0.6667, 0.2256], ["Ga", 0.3333, 0.1667, 0.2256], ["Ga", 0.5, 0.5, 0.2256], ["Ga", 0.6667, 0.8333, 0.2256], ["Ga", 0.5, 0.0, 0.2256], ["Ga", 0.6667, 0.3333, 0.2256], ["Ga", 0.8333, 0.6667, 0.2256], ["Ga", 0.8333, 0.1667, 0.2256], ["N", 0.1667, 0.6667, 0.2395], ["N", 0.3333, 1.0, 0.2395], ["N", 0.1667, 0.1667, 0.2395], ["N", 0.3333, 0.5, 0.2395], ["N", 0.5, 0.8333, 0.2395], ["N", 0.5, 0.3333, 0.2395], ["N", 0.6667, 0.6667, 0.2395], ["N", 0.8333, 1.0, 0.2395], ["N", 0.6667, 0.1667, 0.2395], ["N", 0.8333, 0.5, 0.2395], ["N", 0.0, 0.8333, 0.2395], ["N", 1.0, 0.3333, 0.2395], ["H", 0.3333, 1.0, 0.2616], ["H", 0.1667, 0.1667, 0.2616], ["H", 0.3333, 0.5, 0.2616], ["H", 0.5, 0.8333, 0.2616], ["H", 0.6667, 0.6667, 0.2616], ["H", 0.6667, 0.1667, 0.2616], ["H", 0.8333, 0.5, 0.2616], ["H", 0.0, 0.8333, 0.2616], ["H", 1.0, 0.3333, 0.2616], ["Ti", 0.1171, 0.1277, 0.8255], ["Ti", 0.1409, 0.9618, 0.7662], ["O", 0.2821, 0.9754, 0.7394], ["O", 0.8743, 0.6202, 0.7954], ["O", 0.0773, 0.5716, 0.7378], ["O", 0.6914, 0.3256, 0.96], ["O", 0.8952, 0.4446, 0.9095], ["O", 0.4632, 0.1805, 0.6996], ["O", 0.3264, 0.6384, 0.9605], ["O", 0.2797, 0.1691, 0.7624], ["O", 0.3097, 0.3388, 0.9099], ["Ti", 0.2094, 0.9849, 0.9379], ["O", 0.5606, 0.1856, 0.8251], ["Ti", 0.3564, 0.5258, 0.712], ["O", 0.2868, 0.4303, 0.7612], ["O", 0.3483, 0.0055, 0.9148], ["Ti", 0.8617, 0.0201, 0.9409], ["O", 0.6615, 0.8233, 0.6466], ["O", 0.9539, 0.4452, 0.6479], ["O", 0.4773, 0.8435, 0.9091], ["O", 0.3241, 0.7553, 0.863], ["O", 0.1056, 0.0151, 0.907], ["Ti", 0.9937, 0.3844, 0.727], ["O", 0.159, 0.889, 0.651], ["O", 0.7837, 0.6692, 0.8478], ["Ti", 0.3505, 0.0307, 0.6717], ["O", 0.3174, 0.8747, 0.6961], ["Si", 0.4353, 0.1961, 0.8424], ["O", 0.1903, 0.3082, 0.8043], ["O", 0.9916, 0.0107, 0.9611], ["O", 0.5262, 0.6987, 0.7984], ["Ti", 0.7622, 0.9717, 0.6747], ["Ti", 0.4314, 0.164, 0.7401], ["O", 0.8397, 0.3182, 0.7041], ["O", 0.4947, 0.5683, 0.8516], ["Ti", 0.933, 0.7713, 0.8261], ["O", 0.1162, 0.9731, 0.8044], ["O", 0.6944, 0.8467, 0.9597], ["Ti", 0.1359, 0.1963, 0.8996], ["Ti", 0.0199, 0.6056, 0.9261], ["O", 0.4696, 0.6345, 0.6829], ["O", 0.7715, 0.64, 0.7436], ["O", 0.1344, 0.3827, 0.7066], ["O", 0.1104, 0.5052, 0.7929], ["O", 0.836, 0.161, 0.9605], ["O", 0.3796, 0.9125, 0.8085], ["Ti", 0.9454, 0.857, 0.8899], ["O", 0.7962, 0.8145, 0.8056], ["O", 0.2944, 0.1266, 0.9616], ["O", 0.9366, 0.1008, 0.6938], ["O", 0.981, 0.7317, 0.904], ["Ti", 0.5085, 0.0076, 0.9248], ["O", 0.3389, 0.3519, 0.6954], ["Si", 0.0541, 0.9236, 0.6717], ["O", 0.4955, 0.6243, 0.7388], ["Ti", 0.8225, 0.9653, 0.7858], ["Ti", 0.2714, 0.8586, 0.8413], ["O", 0.7968, 0.6605, 0.6474], ["O", 0.3461, 0.2278, 0.8174], ["O", 0.3749, 0.1859, 0.6475], ["Ti", 0.0072, 0.5808, 0.7768], ["O", 0.7256, 0.8722, 0.7504], ["O", 0.8075, 0.8546, 0.9132], ["O", 0.3272, 0.705, 0.6471], ["Ti", 0.4199, 0.7844, 0.6791], ["O", 0.1388, 0.8207, 0.9586], ["O", 0.6603, 0.322, 0.6505], ["O", 0.4819, 0.3165, 0.8669], ["O", 0.3258, 0.0379, 0.8541], ["O", 0.5087, 0.5438, 0.9596], ["O", 0.1334, 0.2801, 0.6491], ["O", 0.1138, 0.7731, 0.7652], ["O", 0.8347, 0.4319, 0.762], ["O", 0.1955, 0.3528, 0.9603], ["O", 0.0874, 0.7478, 0.8337], ["O", 0.2963, 0.659, 0.7093], ["Ti", 0.3333, 0.5012, 0.9422], ["O", 0.5103, 0.482, 0.6459], ["Ti", 0.4672, 0.4619, 0.8845], ["O", 0.9575, 0.9544, 0.6494], ["O", 0.6782, 0.1568, 0.9145], ["Ti", 0.2508, 0.7797, 0.7336], ["Ti", 0.7157, 0.4989, 0.7689], ["O", 0.6043, 0.939, 0.6907], ["Ti", 0.6563, 0.6458, 0.6689], ["O", 0.5398, 0.1235, 0.7624], ["Si", 0.1417, 0.3844, 0.7802], ["Ti", 0.376, 0.3407, 0.7826], ["Ti", 0.848, 0.811, 0.7271], ["Ti", 0.8077, 0.3079, 0.6653], ["O", 0.3974, 0.811, 0.7548], ["O", 0.4569, 0.9893, 0.6492], ["O", 0.5227, 0.3561, 0.7549], ["Ti", 0.8046, 0.3014, 0.9369], ["O", 0.5776, 0.4848, 0.7997], ["O", 0.9915, 0.9293, 0.8526], ["O", 0.6263, 0.4978, 0.6929], ["O", 0.794, 0.1411, 0.6491], ["O", 0.9829, 0.8232, 0.6998], ["O", 0.9778, 0.949, 0.7544], ["Si", 0.3401, 0.7096, 0.8958], ["Ti", 0.6194, 0.6375, 0.8229], ["O", 0.1892, 0.6589, 0.9114], ["O", 0.0056, 0.2906, 0.7594], ["Ti", 0.5469, 0.0557, 0.798], ["O", 0.6739, 0.9936, 0.7939], ["O", 0.804, 0.6569, 0.9593], ["Ti", 0.1229, 0.2217, 0.6849], ["O", 0.6147, 0.5646, 0.907], ["O", 0.9838, 0.4942, 0.9597], ["O", 0.1731, 0.0725, 0.6858], ["O", 0.746, 0.8054, 0.6955], ["O", 0.9641, 0.1541, 0.9124], ["Ti", 0.5367, 0.7655, 0.7625], ["O", 0.1408, 0.2092, 0.8612], ["Ti", 0.486, 0.3485, 0.6751], ["O", 0.5004, 0.9912, 0.9625], ["O", 0.9579, 0.098, 0.8091], ["O", 0.3652, 0.5771, 0.9016], ["Ti", 0.6859, 0.6853, 0.9392]]}, "structure_after_r2scan": {"lattice_angstrom": [[9.567, 5.524, 0.0], [-9.567, 5.524, 0.0], [0.0, 0.0, 46.058]], "sites_fractional": [["Ga", 0.995, 0.4965, 0.6093], ["Ga", 0.1636, 0.8379, 0.6107], ["Ga", 0.9954, 0.9957, 0.6099], ["Ga", 0.1616, 0.3278, 0.6102], ["Ga", 0.331, 0.6697, 0.609], ["Ga", 0.3361, 0.1692, 0.6084], ["Ga", 0.4981, 0.4988, 0.6069], ["Ga", 0.6649, 0.833, 0.6076], ["Ga", 0.4965, 0.9992, 0.6092], ["Ga", 0.6628, 0.3338, 0.6101], ["Ga", 0.8283, 0.6654, 0.6086], ["Ga", 0.8295, 0.1637, 0.609], ["N", 0.1607, 0.6679, 0.5967], ["N", 0.3302, 0.9988, 0.5952], ["N", 0.1649, 0.1627, 0.596], ["N", 0.3278, 0.4986, 0.5965], ["N", 0.4987, 0.8351, 0.5947], ["N", 0.5003, 0.3337, 0.5939], ["N", 0.663, 0.6666, 0.5939], ["N", 0.8334, 0.0007, 0.5951], ["N", 0.6634, 0.1666, 0.5957], ["N", 0.8297, 0.499, 0.5954], ["N", 0.997, 0.8314, 0.5954], ["N", 0.9978, 0.3304, 0.5954], ["Ga", 0.1653, 0.6672, 0.5535], ["Ga", 0.3328, 0.9995, 0.5529], ["Ga", 0.1663, 0.1659, 0.5533], ["Ga", 0.3321, 0.4996, 0.5532], ["Ga", 0.5001, 0.834, 0.5526], ["Ga", 0.5007, 0.3332, 0.5522], ["Ga", 0.6666, 0.6669, 0.5522], ["Ga", 0.8339, 0.0005, 0.5528], ["Ga", 0.6661, 0.1668, 0.5532], ["Ga", 0.8325, 0.4997, 0.5531], ["Ga", 1.0, 0.8331, 0.5531], ["Ga", 0.9998, 0.3328, 0.553], ["N", 0.0, 0.5, 0.5389], ["N", 0.1667, 0.8333, 0.5389], ["N", 0.0, 0.0, 0.5389], ["N", 0.1667, 0.3333, 0.5389], ["N", 0.3333, 0.6667, 0.5389], ["N", 0.3333, 0.1667, 0.5389], ["N", 0.5, 0.5, 0.5389], ["N", 0.6667, 0.8333, 0.5389], ["N", 0.5, 0.0, 0.5389], ["N", 0.6667, 0.3333, 0.5389], ["N", 0.8333, 0.6667, 0.5389], ["N", 0.8333, 0.1667, 0.5389], ["Ga", 0.0, 0.5, 0.4964], ["Ga", 0.1667, 0.8333, 0.4964], ["Ga", 0.0, 0.0, 0.4964], ["Ga", 0.1667, 0.3333, 0.4964], ["Ga", 0.3333, 0.6667, 0.4964], ["Ga", 0.3333, 0.1667, 0.4964], ["Ga", 0.5, 0.5, 0.4964], ["Ga", 0.6667, 0.8333, 0.4964], ["Ga", 0.5, 0.0, 0.4964], ["Ga", 0.6667, 0.3333, 0.4964], ["Ga", 0.8333, 0.6667, 0.4964], ["Ga", 0.8333, 0.1667, 0.4964], ["N", 0.1667, 0.6667, 0.4825], ["N", 0.3333, 1.0, 0.4825], ["N", 0.1667, 0.1667, 0.4825], ["N", 0.3333, 0.5, 0.4825], ["N", 0.5, 0.8333, 0.4825], ["N", 0.5, 0.3333, 0.4825], ["N", 0.6667, 0.6667, 0.4825], ["N", 0.8333, 1.0, 0.4825], ["N", 0.6667, 0.1667, 0.4825], ["N", 0.8333, 0.5, 0.4825], ["N", 0.0, 0.8333, 0.4825], ["N", 1.0, 0.3333, 0.4825], ["Ga", 0.1667, 0.6667, 0.44], ["Ga", 0.3333, 1.0, 0.44], ["Ga", 0.1667, 0.1667, 0.44], ["Ga", 0.3333, 0.5, 0.44], ["Ga", 0.5, 0.8333, 0.44], ["Ga", 0.5, 0.3333, 0.44], ["Ga", 0.6667, 0.6667, 0.44], ["Ga", 0.8333, 1.0, 0.44], ["Ga", 0.6667, 0.1667, 0.44], ["Ga", 0.8333, 0.5, 0.44], ["Ga", 0.0, 0.8333, 0.44], ["Ga", 1.0, 0.3333, 0.44], ["N", 0.0, 0.5, 0.4261], ["N", 0.1667, 0.8333, 0.4261], ["N", 0.0, 0.0, 0.4261], ["N", 0.1667, 0.3333, 0.4261], ["N", 0.3333, 0.6667, 0.4261], ["N", 0.3333, 0.1667, 0.4261], ["N", 0.5, 0.5, 0.4261], ["N", 0.6667, 0.8333, 0.4261], ["N", 0.5, 0.0, 0.4261], ["N", 0.6667, 0.3333, 0.4261], ["N", 0.8333, 0.6667, 0.4261], ["N", 0.8333, 0.1667, 0.4261], ["Ga", 0.0, 0.5, 0.3836], ["Ga", 0.1667, 0.8333, 0.3836], ["Ga", 0.0, 0.0, 0.3836], ["Ga", 0.1667, 0.3333, 0.3836], ["Ga", 0.3333, 0.6667, 0.3836], ["Ga", 0.3333, 0.1667, 0.3836], ["Ga", 0.5, 0.5, 0.3836], ["Ga", 0.6667, 0.8333, 0.3836], ["Ga", 0.5, 0.0, 0.3836], ["Ga", 0.6667, 0.3333, 0.3836], ["Ga", 0.8333, 0.6667, 0.3836], ["Ga", 0.8333, 0.1667, 0.3836], ["N", 0.1667, 0.6667, 0.3697], ["N", 0.3333, 1.0, 0.3697], ["N", 0.1667, 0.1667, 0.3697], ["N", 0.3333, 0.5, 0.3697], ["N", 0.5, 0.8333, 0.3697], ["N", 0.5, 0.3333, 0.3697], ["N", 0.6667, 0.6667, 0.3697], ["N", 0.8333, 1.0, 0.3697], ["N", 0.6667, 0.1667, 0.3697], ["N", 0.8333, 0.5, 0.3697], ["N", 0.0, 0.8333, 0.3697], ["N", 1.0, 0.3333, 0.3697], ["H", 0.3333, 1.0, 0.3476], ["H", 0.1667, 0.1667, 0.3476], ["H", 0.3333, 0.5, 0.3476], ["H", 0.5, 0.8333, 0.3476], ["H", 0.6667, 0.6667, 0.3476], ["H", 0.6667, 0.1667, 0.3476], ["H", 0.8333, 0.5, 0.3476], ["H", 0.0, 0.8333, 0.3476], ["H", 1.0, 0.3333, 0.3476], ["Ga", 0.0037, 0.501, 0.0], ["Ga", 0.1687, 0.8308, 0.9993], ["Ga", 0.003, 0.0031, 0.0013], ["Ga", 0.1721, 0.3359, 0.9996], ["Ga", 0.336, 0.6664, 0.9999], ["Ga", 0.3298, 0.1607, 0.9989], ["Ga", 0.5049, 0.5055, 0.0001], ["Ga", 0.6707, 0.8369, 0.9995], ["Ga", 0.503, 0.0012, 0.0015], ["Ga", 0.6713, 0.3346, 0.9995], ["Ga", 0.8362, 0.6684, 0.0002], ["Ga", 0.8358, 0.1685, 0.0005], ["N", 0.1699, 0.6666, 0.0139], ["N", 0.3338, 0.9976, 0.0141], ["N", 0.1695, 0.169, 0.0141], ["N", 0.3379, 0.5013, 0.0147], ["N", 0.5031, 0.8329, 0.0137], ["N", 0.5003, 0.3325, 0.0114], ["N", 0.6709, 0.6702, 0.0142], ["N", 0.8352, 0.0021, 0.0144], ["N", 0.6703, 0.1693, 0.0145], ["N", 0.8365, 0.5026, 0.0139], ["N", 0.0032, 0.8351, 0.0134], ["N", 0.0043, 0.3345, 0.0136], ["Ga", 0.1673, 0.6668, 0.0561], ["Ga", 0.3329, 0.9995, 0.0562], ["Ga", 0.1674, 0.1676, 0.0562], ["Ga", 0.3338, 0.5001, 0.0564], ["Ga", 0.5004, 0.8328, 0.0561], ["Ga", 0.4997, 0.333, 0.0553], ["Ga", 0.6672, 0.6674, 0.0563], ["Ga", 0.8332, 0.0002, 0.0565], ["Ga", 0.6674, 0.1672, 0.0565], ["Ga", 0.8339, 0.5005, 0.0561], ["Ga", 0.0005, 0.8334, 0.0561], ["Ga", 0.001, 0.3336, 0.056], ["N", 0.0, 0.5, 0.0703], ["N", 0.1667, 0.8333, 0.0703], ["N", 0.0, 0.0, 0.0703], ["N", 0.1667, 0.3333, 0.0703], ["N", 0.3333, 0.6667, 0.0703], ["N", 0.3333, 0.1667, 0.0703], ["N", 0.5, 0.5, 0.0703], ["N", 0.6667, 0.8333, 0.0703], ["N", 0.5, 0.0, 0.0703], ["N", 0.6667, 0.3333, 0.0703], ["N", 0.8333, 0.6667, 0.0703], ["N", 0.8333, 0.1667, 0.0703], ["Ga", 0.0, 0.5, 0.1128], ["Ga", 0.1667, 0.8333, 0.1128], ["Ga", 0.0, 0.0, 0.1128], ["Ga", 0.1667, 0.3333, 0.1128], ["Ga", 0.3333, 0.6667, 0.1128], ["Ga", 0.3333, 0.1667, 0.1128], ["Ga", 0.5, 0.5, 0.1128], ["Ga", 0.6667, 0.8333, 0.1128], ["Ga", 0.5, 0.0, 0.1128], ["Ga", 0.6667, 0.3333, 0.1128], ["Ga", 0.8333, 0.6667, 0.1128], ["Ga", 0.8333, 0.1667, 0.1128], ["N", 0.1667, 0.6667, 0.1267], ["N", 0.3333, 1.0, 0.1267], ["N", 0.1667, 0.1667, 0.1267], ["N", 0.3333, 0.5, 0.1267], ["N", 0.5, 0.8333, 0.1267], ["N", 0.5, 0.3333, 0.1267], ["N", 0.6667, 0.6667, 0.1267], ["N", 0.8333, 1.0, 0.1267], ["N", 0.6667, 0.1667, 0.1267], ["N", 0.8333, 0.5, 0.1267], ["N", 0.0, 0.8333, 0.1267], ["N", 1.0, 0.3333, 0.1267], ["Ga", 0.1667, 0.6667, 0.1692], ["Ga", 0.3333, 1.0, 0.1692], ["Ga", 0.1667, 0.1667, 0.1692], ["Ga", 0.3333, 0.5, 0.1692], ["Ga", 0.5, 0.8333, 0.1692], ["Ga", 0.5, 0.3333, 0.1692], ["Ga", 0.6667, 0.6667, 0.1692], ["Ga", 0.8333, 1.0, 0.1692], ["Ga", 0.6667, 0.1667, 0.1692], ["Ga", 0.8333, 0.5, 0.1692], ["Ga", 0.0, 0.8333, 0.1692], ["Ga", 1.0, 0.3333, 0.1692], ["N", 0.0, 0.5, 0.1831], ["N", 0.1667, 0.8333, 0.1831], ["N", 0.0, 0.0, 0.1831], ["N", 0.1667, 0.3333, 0.1831], ["N", 0.3333, 0.6667, 0.1831], ["N", 0.3333, 0.1667, 0.1831], ["N", 0.5, 0.5, 0.1831], ["N", 0.6667, 0.8333, 0.1831], ["N", 0.5, 0.0, 0.1831], ["N", 0.6667, 0.3333, 0.1831], ["N", 0.8333, 0.6667, 0.1831], ["N", 0.8333, 0.1667, 0.1831], ["Ga", 0.0, 0.5, 0.2256], ["Ga", 0.1667, 0.8333, 0.2256], ["Ga", 0.0, 0.0, 0.2256], ["Ga", 0.1667, 0.3333, 0.2256], ["Ga", 0.3333, 0.6667, 0.2256], ["Ga", 0.3333, 0.1667, 0.2256], ["Ga", 0.5, 0.5, 0.2256], ["Ga", 0.6667, 0.8333, 0.2256], ["Ga", 0.5, 0.0, 0.2256], ["Ga", 0.6667, 0.3333, 0.2256], ["Ga", 0.8333, 0.6667, 0.2256], ["Ga", 0.8333, 0.1667, 0.2256], ["N", 0.1667, 0.6667, 0.2395], ["N", 0.3333, 1.0, 0.2395], ["N", 0.1667, 0.1667, 0.2395], ["N", 0.3333, 0.5, 0.2395], ["N", 0.5, 0.8333, 0.2395], ["N", 0.5, 0.3333, 0.2395], ["N", 0.6667, 0.6667, 0.2395], ["N", 0.8333, 1.0, 0.2395], ["N", 0.6667, 0.1667, 0.2395], ["N", 0.8333, 0.5, 0.2395], ["N", 0.0, 0.8333, 0.2395], ["N", 1.0, 0.3333, 0.2395], ["H", 0.3333, 1.0, 0.2616], ["H", 0.1667, 0.1667, 0.2616], ["H", 0.3333, 0.5, 0.2616], ["H", 0.5, 0.8333, 0.2616], ["H", 0.6667, 0.6667, 0.2616], ["H", 0.6667, 0.1667, 0.2616], ["H", 0.8333, 0.5, 0.2616], ["H", 0.0, 0.8333, 0.2616], ["H", 1.0, 0.3333, 0.2616], ["Ti", 0.1453, 0.1388, 0.8271], ["Ti", 0.1613, 0.9762, 0.7658], ["O", 0.302, 0.9886, 0.7392], ["O", 0.8919, 0.6346, 0.7981], ["O", 0.0929, 0.5841, 0.7383], ["O", 0.7024, 0.3381, 0.9602], ["O", 0.9051, 0.4754, 0.9118], ["O", 0.4759, 0.1888, 0.6993], ["O", 0.3362, 0.6417, 0.9604], ["O", 0.3004, 0.1843, 0.7615], ["O", 0.3353, 0.3526, 0.9103], ["Ti", 0.2072, 0.9651, 0.9351], ["O", 0.5901, 0.2158, 0.8235], ["Ti", 0.3667, 0.5326, 0.712], ["O", 0.3042, 0.446, 0.7601], ["O", 0.3557, 0.9974, 0.9139], ["Ti", 0.875, 0.0336, 0.9397], ["O", 0.6671, 0.8318, 0.6474], ["O", 0.9617, 0.4513, 0.6481], ["O", 0.4994, 0.8533, 0.9109], ["O", 0.3539, 0.7738, 0.8637], ["O", 0.1291, 0.0345, 0.9055], ["Ti", 0.0093, 0.3991, 0.7273], ["O", 0.1683, 0.8985, 0.651], ["O", 0.8745, 0.7123, 0.8607], ["Ti", 0.3621, 0.0392, 0.6714], ["O", 0.3258, 0.8814, 0.6953], ["Si", 0.4624, 0.2176, 0.8416], ["O", 0.2135, 0.3264, 0.8039], ["O", 0.9951, 0.0172, 0.9612], ["O", 0.5222, 0.7182, 0.7967], ["Ti", 0.7716, 0.9803, 0.6756], ["Ti", 0.4521, 0.1759, 0.7403], ["O", 0.8535, 0.3314, 0.7045], ["O", 0.5319, 0.6004, 0.8523], ["Ti", 0.9712, 0.7911, 0.8289], ["O", 0.1509, 0.9884, 0.8038], ["O", 0.7029, 0.8519, 0.9591], ["Ti", 0.1586, 0.2105, 0.9002], ["Ti", 0.0478, 0.6246, 0.9295], ["O", 0.48, 0.6421, 0.6828], ["O", 0.7911, 0.6551, 0.7447], ["O", 0.1483, 0.3946, 0.7065], ["O", 0.1332, 0.5244, 0.7935], ["O", 0.8441, 0.1685, 0.9599], ["O", 0.4194, 0.9335, 0.8091], ["Ti", 0.9628, 0.8591, 0.8888], ["O", 0.8046, 0.8189, 0.8115], ["O", 0.282, 0.1006, 0.9611], ["O", 0.9469, 0.1095, 0.6945], ["O", 0.0359, 0.7788, 0.9108], ["Ti", 0.5246, 0.0193, 0.9249], ["O", 0.3507, 0.3604, 0.6956], ["Si", 0.0654, 0.9348, 0.6718], ["O", 0.515, 0.6366, 0.7376], ["Ti", 0.8408, 0.9728, 0.7886], ["Ti", 0.3074, 0.8789, 0.8412], ["O", 0.8061, 0.6705, 0.6478], ["O", 0.365, 0.2424, 0.8173], ["O", 0.3836, 0.1918, 0.6474], ["Ti", 0.0265, 0.5989, 0.7786], ["O", 0.7434, 0.886, 0.7521], ["O", 0.8295, 0.8629, 0.9126], ["O", 0.3329, 0.7081, 0.6472], ["Ti", 0.431, 0.7924, 0.6784], ["O", 0.1477, 0.8039, 0.9593], ["O", 0.6682, 0.3291, 0.651], ["O", 0.507, 0.3384, 0.8657], ["O", 0.3593, 0.0583, 0.8536], ["O", 0.522, 0.5504, 0.9597], ["O", 0.1424, 0.2883, 0.6495], ["O", 0.1311, 0.7861, 0.765], ["O", 0.8542, 0.4506, 0.7636], ["O", 0.2126, 0.3557, 0.9603], ["O", 0.1255, 0.7669, 0.8316], ["O", 0.31, 0.6686, 0.7091], ["Ti", 0.3482, 0.5063, 0.9423], ["O", 0.5205, 0.4899, 0.6462], ["Ti", 0.4881, 0.4796, 0.8847], ["O", 0.9666, 0.9641, 0.6499], ["O", 0.6924, 0.1724, 0.9142], ["Ti", 0.2638, 0.7904, 0.7328], ["Ti", 0.7325, 0.5133, 0.77], ["O", 0.6145, 0.9465, 0.6923], ["Ti", 0.6662, 0.6554, 0.6694], ["O", 0.5628, 0.134, 0.7617], ["Si", 0.1622, 0.4026, 0.7804], ["Ti", 0.391, 0.3543, 0.7823], ["Ti", 0.864, 0.8247, 0.7278], ["Ti", 0.817, 0.3155, 0.6658], ["O", 0.4158, 0.8298, 0.7532], ["O", 0.4676, 0.9939, 0.6494], ["O", 0.546, 0.3671, 0.7556], ["Ti", 0.8177, 0.321, 0.9368], ["O", 0.5853, 0.5072, 0.7982], ["O", 0.0367, 0.9605, 0.8514], ["O", 0.6366, 0.5068, 0.6933], ["O", 0.8026, 0.1483, 0.6497], ["O", 0.9976, 0.8363, 0.7004], ["O", 0.9912, 0.9558, 0.756], ["Si", 0.3625, 0.7218, 0.8966], ["Ti", 0.6177, 0.6631, 0.819], ["O", 0.208, 0.6648, 0.911], ["O", 0.0248, 0.3093, 0.7599], ["Ti", 0.5804, 0.0815, 0.7982], ["O", 0.7099, 0.0226, 0.7967], ["O", 0.8181, 0.6679, 0.9597], ["Ti", 0.1333, 0.2315, 0.6852], ["O", 0.6336, 0.5749, 0.9071], ["O", 0.9999, 0.4925, 0.9602], ["O", 0.1841, 0.0836, 0.686], ["O", 0.7578, 0.8147, 0.6962], ["O", 0.9859, 0.1702, 0.9127], ["Ti", 0.5507, 0.7804, 0.7592], ["O", 0.1678, 0.2301, 0.8612], ["Ti", 0.4987, 0.3571, 0.6751], ["O", 0.5147, 0.006, 0.9625], ["O", 0.9857, 0.1042, 0.8083], ["O", 0.3865, 0.588, 0.9011], ["Ti", 0.702, 0.6977, 0.9394]]}, "definitions": "The barrier for holes is the channel's valence edge less the insulator's, and that for electrons is the insulator's conduction edge less the channel's. By our own rule, the glass's valence edge passes over one filled level for every 20 anions, which in oxides usually puts it 0.2 to 0.7 eV under the highest, and with nitrogen can put it further. Its conduction edge passes over up to as many empty levels that are spread over fewer than ten atoms.", "run_times": ["r²SCAN and HSE06 on the channel's crystal (4 atoms): 11 s on 16 vCPUs (Intel Xeon).", "melt, quench and vibrations of the glass with PET-MAD, 6 runs (108 atoms): 3,238 to 3,544 s each on 4 vCPUs (AMD EPYC).", "r²SCAN relaxation of the glass in the DFT code, 6 runs (108 atoms): 211 to 749 s each on 16 vCPUs (AMD EPYC, Intel Xeon).", "levels of the glass in the DFT code, once with HSE06 and twice with dielectric-dependent PBE0, 6 runs (108 atoms): 334 to 877 s each on 16 vCPUs (AMD EPYC, Intel Xeon).", "melt and quench of the insulator on the channel with PET-MAD, 10 runs (288 atoms): 1,422 to 3,079 s each on 16 vCPUs (AMD EPYC, Intel Xeon).", "r²SCAN relaxation of the stack in the DFT code, 10 runs (378 atoms): 471 to 1,401 s each on 16 vCPUs (AMD EPYC, Intel Xeon)."]}